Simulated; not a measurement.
{"formula": "Sr2YbRuO6", "space_group": "P2_1/c", "property": "orbital make-up of the electronic states", "method": {"name": "r²SCAN, with Löwdin's projections of the states", "program": "our DFT code", "known_error": "In our tests on 61 crystals, our DFT code and VASP agreed within 0.05 eV on a centre and 1 point on a share nine times in ten, but another choice of orbitals often changes a share by 10 to 60% of itself, and typically moves a centre by 0.1 eV, or by 0.3 for an early metal's d and 0.7 for a metal's p."}, "notes": ["Our DFT code projects the states on free atoms' orbitals, made orthogonal by Löwdin's method, and our own script averages over energy, so counts and shares are approximate.", "A shell's centre is the mean energy of the middle 80% of its filled states, over all its element's atoms, and its marks are the means around their 10% and 90% points. Its count includes its share of the bonds, so a formally empty shell has one too.", "What a shell has below the lowest energy that is counted, as in the 2s bands of N, O and F, is left out, so its count can be short.", "Energies are from the valence-band top, and states are counted down to −12 eV. A shell may have gaps between its marks, so its centre is a mean and needn't be a level. Weight in a distant band can pull a mark far out, and the centre too.", "The shares of the highest filled and the lowest empty state are means over any states that are degenerate with them. Those within 0.3 eV can differ, since a flatter band nearby can outweigh that state.", "The rest of the states lies in shells that aren't named, such as most elements' outer s, or in no orbital, as between the atoms. Most metals' empty p shells aren't projected on, so their neighbours' counts and shares take in part of that weight.", "The empty d shell of Sr is projected on for the shares, and not for the counts.", "The d shells of Sr and Yb are wide enough to take in part of the neighbours' states, so their weight in the filled states can be too high.", "These states are calculated without spin–orbit coupling, which would split Yb 4f.", "The remaining notes are on the crystal's structure and ground state.", "r²SCAN binds trivalent Yb too weakly, by about 0.6 eV for each Yb atom beyond its usual error, and divalent YbCl₂ by 0.4, in our tests against measurement. It also puts Yb's filled 4f levels too high, which narrows the gap of a compound of divalent Yb or closes it.", "Beside the open 4f shell of trivalent Ce, Eu or Yb, the gap in r²SCAN usually opens at the 4f levels, and was 4 to 8 times too narrow in our tests on five oxides.", "With spin–orbit coupling a gap in r²SCAN is usually too narrow, so it needn't be nearer the real one than the gap without.", "The magnetic orders were compared without spin–orbit coupling, which is strong on Ru, and can change which is lowest.", "r²SCAN can choose the wrong magnetic order, or give one to a crystal that really has none."], "caution": "The crystal's structure or ground state is in some doubt; see the notes after the results.", "structure": {"cell": {"a": 5.742, "b": 5.745, "c": 9.918, "beta": 125.07}, "sites": [["Sr", "4e", 0.2569, 0.029, 0.7509], ["Yb", "2a", 0, 0, 0], ["Ru", "2d", 0.5, 0, 0.5], ["O", "4e", 0.1976, 0.0143, 0.2645], ["O", "4e", 0.2673, 0.7052, 0.0342], ["O", "4e", 0.3343, 0.2307, 0.0365]], "relaxed_in": "r²SCAN", "starting_structure": "a calculated one from the Materials Project"}, "values": {"filled_shells": {"Yb 5d": {"electrons_per_atom": 1.3, "centre_eV": -3.08, "lower_mark_eV": -5.3, "upper_mark_eV": -1.3}, "Yb 4f": {"electrons_per_atom": 13.0, "centre_eV": -1.42, "lower_mark_eV": -2.5, "upper_mark_eV": -0.4}, "Ru 4d": {"electrons_per_atom": 5.5, "centre_eV": -4.17, "lower_mark_eV": -5.7, "upper_mark_eV": -0.3}, "O 2p": {"electrons_per_atom": 5.0, "centre_eV": -2.6, "lower_mark_eV": -5.0, "upper_mark_eV": -0.8}}, "shares_within_0.3_eV_of_the_valence_band_top_percent": {"O 2p": 39, "Yb 4f": 33, "Ru 4d": 23, "Sr 4d": 2, "Yb 5d": 1, "the rest": 2}, "shares_within_0.3_eV_of_the_conduction_band_bottom_percent": {"Yb 4f": 88, "O 2p": 8, "Ru 4d": 2, "the rest": 1}, "shares_of_the_highest_filled_state_percent": {"O 2p": 45, "Yb 4f": 26, "Ru 4d": 24, "Sr 4d": 1, "the rest": 3}, "shares_of_the_lowest_empty_state_percent": {"Yb 4f": 92, "O 2p": 5, "Ru 4d": 2, "the rest": 1}}, "ground_state": {"method": "r²SCAN", "program": "our DFT code", "energy_above_hull_meV_per_atom": 0, "magnetic_order": "antiferromagnetic"}, "notes_on_the_results": {"notes": ["The remaining notes are on the crystal's structure and ground state.", "The ground state's band edges weren't searched for again with spin–orbit coupling, so its gap with that may be too wide."]}, "run_times": {"this_property": ["Our DFT code, r²SCAN single point with density of states, 2 runs (40 atoms, 4×4×4 k-mesh, 448-point k-mesh for the density of states, spin-polarised): 16 to 17 min each on 16 vCPUs (AMD EPYC).", "Of these, the runs added for the analysis of the shells (methods run: r²SCAN) used 4.1 vCPU-hours.", "Of these, the runs added for the analysis of the band edges (methods run: r²SCAN) used 4.6 vCPU-hours.", "A calculation may also rest on runs that weren't added for it."]}}